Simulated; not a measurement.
{"material": "amorphous Hf₀.₇Ti₀.₃O₂ on Ge", "family": "amorphous insulators on silicon, germanium and other cubic channels", "design": {"channel": "Ge", "host": "Hf", "guest": "Ti", "share": 0.3, "nitrogen": 0}, "what": "one periodic stack of amorphous Hf₀.₇Ti₀.₃O₂ and Ge(001), with two interfaces", "formula": "Hf28Ti12Ge88O96", "method": "A stack is periodic, with two abrupt interfaces on Ge(001), and has no native oxide, interlayer, hydrogen or fixed charge. The insulator has just enough extra anions to take the electrons of the faces' cut bonds. The insulator was melted and quenched between the faces by the learned potential PET-MAD, with every mass set to 25 u, under restraints that keep the channel whole, its back bonds free of anions, the anions apart and the film unpolarised. Then r²SCAN relaxed it for up to about eight steps at one k-point, with the channel's inner planes held, and lined up the two sides by the potentials at their atoms. The insulator's edges are medians over 6 cells of the glass alone, which PET-MAD quenched and r²SCAN relaxed. They are from PBE0 with 1/ε∞ of exact exchange, in one snapshot of PET-MAD's zero-point and 300 K vibrations. The channel's edges are HSE06's at r²SCAN's lattice, with the valence edge raised as spin–orbit coupling raises r²SCAN's. The code is our DFT code, but for the channel's lattice and spin–orbit shift and the glass's ε∞, which are VASP's.", "check_against_measurements": {"summary": "This method failed its check, against internal photoemission from one group on 12 channels and photoemission from seven groups on silicon. Between channels, a change in the insulator's conduction edge over the channel's valence edge was 0.68 eV off (root mean square), where 0.5 was allowed and predicting no change gives 0.70. A change of insulator was 0.69 eV off for electrons, against 0.64, and 0.87 for holes, against 0.92. Without silica, both were about twice as far off as predicting no change. Against internal photoemission, the conduction edges of insulators other than silica lay 0.5 eV too low on silicon, on average, and 0.5 eV too high on germanium. Barriers for holes were 0.7 eV too high on average, and Al₂O₃'s and HfO₂'s on silicon 0.9 to 2.3 eV too high. Nine of the alloy channels weren't compared, SiGe among them. The channel's gap, which the barrier for electrons subtracts, is unchecked, as are the density, the permittivity and the bonds.", "properties": {}}, "caveats": ["The potential feels no long-range field, and it sets where the ions near the interface end up, and so the interface's dipole. Melting eight pairs again in r²SCAN moved their mean barriers by up to 0.7 eV, and the standard errors leave that out.", "A stack has a gap if r²SCAN gives it over 0.3 eV at its one k-point. The others are averaged in, and the mean is unsound if they are the majority.", "By our own rule, a cell is partly crystallised if its cations' strongest Bragg peak is over half a perfect crystal's. Glassy ones have 0.15 to 0.4 of it, and some lie between.", "The hybrid's gaps of these glasses can miss those of real films by about 2 eV either way. Silica's is 9.9 eV against a measured 8.9 (Afanas'ev and Stesmans, 2000)."], "against_photoemission": "This very pair wasn't compared. In the check's HfO₂ on Ge, the insulator's conduction edge over the channel's valence edge is 0.52 eV above one group's measured value, and the barrier for holes is within 0.1 eV of what follows from that group's gap of the insulator. This design may miss by another amount.", "this_stack": {"electron_barrier_ev": 2.022, "hole_barrier_ev": 2.651, "r2scan_gap_at_one_k_point_ev": 0.919}, "mean_of_all_stacks": {"electron_barrier_ev": 1.881, "hole_barrier_ev": 2.792, "percent_with_a_gap": 90.0}, "partly_crystallised": false, "strongest_bragg_peak_of_the_cations": 0.271, "mean_atom_of_the_channel_faces": {"bonds_to_insulator_anions": 2.0, "bonds_to_insulator_cations": 0.0, "bonds_along_the_face": 0.0, "share_with_under_four_bonds": 0.0}, "largest_force_left_ev_angstrom": 0.389, "quench_ps": 13.8, "structure_from_learned_potential": {"lattice_angstrom": [[11.361, 0.0, 0.0], [0.0, 11.361, 0.0], [0.0, 0.0, 31.382]], "sites_fractional": [["Ge", 0.9718, 0.986, 0.4539], ["Ge", 0.2686, 0.2673, 0.4484], ["Ge", 0.021, 0.5392, 0.4551], ["Ge", 0.2406, 0.7237, 0.4462], ["Ge", 0.5131, 0.0128, 0.461], ["Ge", 0.7197, 0.2275, 0.4567], ["Ge", 0.4732, 0.4761, 0.445], ["Ge", 0.7659, 0.7732, 0.4582], ["Ge", 0.1163, 0.3786, 0.4102], ["Ge", 0.3792, 0.1193, 0.4091], ["Ge", 0.1232, 0.8787, 0.4104], ["Ge", 0.3695, 0.6155, 0.3998], ["Ge", 0.6254, 0.3688, 0.4071], ["Ge", 0.8636, 0.1243, 0.4092], ["Ge", 0.6209, 0.8757, 0.412], ["Ge", 0.8731, 0.6351, 0.4094], ["Ge", 0.9944, 0.2488, 0.3648], ["Ge", 0.2502, 0.9991, 0.3641], ["Ge", 0.0008, 0.7538, 0.363], ["Ge", 0.2404, 0.4911, 0.3599], ["Ge", 0.5001, 0.2463, 0.3622], ["Ge", 0.7442, 0.9971, 0.3633], ["Ge", 0.5015, 0.7513, 0.3633], ["Ge", 0.7519, 0.5007, 0.3645], ["Ge", 0.125, 0.125, 0.3168], ["Ge", 0.375, 0.375, 0.3168], ["Ge", 0.125, 0.625, 0.3168], ["Ge", 0.375, 0.875, 0.3168], ["Ge", 0.625, 0.125, 0.3168], ["Ge", 0.875, 0.375, 0.3168], ["Ge", 0.625, 0.625, 0.3168], ["Ge", 0.875, 0.875, 0.3168], ["Ge", 0.0, 0.0, 0.2715], ["Ge", 0.25, 0.25, 0.2715], ["Ge", 0.0, 0.5, 0.2715], ["Ge", 0.25, 0.75, 0.2715], ["Ge", 0.5, 0.0, 0.2715], ["Ge", 0.75, 0.25, 0.2715], ["Ge", 0.5, 0.5, 0.2715], ["Ge", 0.75, 0.75, 0.2715], ["Ge", 0.125, 0.375, 0.2263], ["Ge", 0.375, 0.125, 0.2263], ["Ge", 0.125, 0.875, 0.2263], ["Ge", 0.375, 0.625, 0.2263], ["Ge", 0.625, 0.375, 0.2263], ["Ge", 0.875, 0.125, 0.2263], ["Ge", 0.625, 0.875, 0.2263], ["Ge", 0.875, 0.625, 0.2263], ["Ge", 0.0, 0.25, 0.181], ["Ge", 0.25, 0.0, 0.181], ["Ge", 0.0, 0.75, 0.181], ["Ge", 0.25, 0.5, 0.181], ["Ge", 0.5, 0.25, 0.181], ["Ge", 0.75, 0.0, 0.181], ["Ge", 0.5, 0.75, 0.181], ["Ge", 0.75, 0.5, 0.181], ["Ge", 0.125, 0.125, 0.1358], ["Ge", 0.375, 0.375, 0.1358], ["Ge", 0.125, 0.625, 0.1358], ["Ge", 0.375, 0.875, 0.1358], ["Ge", 0.625, 0.125, 0.1358], ["Ge", 0.875, 0.375, 0.1358], ["Ge", 0.625, 0.625, 0.1358], ["Ge", 0.875, 0.875, 0.1358], ["Ge", 0.0, 0.0043, 0.0854], ["Ge", 0.2476, 0.254, 0.0904], ["Ge", 0.9959, 0.5059, 0.0923], ["Ge", 0.2512, 0.756, 0.0875], ["Ge", 0.4966, 0.0041, 0.0947], ["Ge", 0.7566, 0.2518, 0.0878], ["Ge", 0.5041, 0.5005, 0.0872], ["Ge", 0.7531, 0.7494, 0.0897], ["Ge", 0.1234, 0.3878, 0.0489], ["Ge", 0.3844, 0.1333, 0.0497], ["Ge", 0.1357, 0.8898, 0.0381], ["Ge", 0.3886, 0.6384, 0.0429], ["Ge", 0.641, 0.3832, 0.041], ["Ge", 0.8916, 0.1457, 0.0374], ["Ge", 0.6277, 0.8894, 0.0524], ["Ge", 0.8937, 0.6391, 0.044], ["Ge", 0.0124, 0.301, 0.9891], ["Ge", 0.2855, 0.0123, 0.997], ["Ge", 0.0416, 0.7357, 0.9923], ["Ge", 0.2418, 0.5206, 0.0065], ["Ge", 0.5299, 0.2279, 0.0028], ["Ge", 0.7373, 0.0207, 0.0066], ["Ge", 0.4961, 0.7955, 0.0016], ["Ge", 0.7922, 0.4968, 0.9983], ["Ti", 0.8727, 0.7233, 0.7838], ["Ti", 0.114, 0.1454, 0.5325], ["Hf", 0.2915, 0.5961, 0.8548], ["O", 0.9791, 0.6325, 0.8182], ["Hf", 0.3581, 0.777, 0.6528], ["O", 0.5664, 0.0587, 0.8431], ["O", 0.5344, 0.3311, 0.5513], ["O", 0.7205, 0.7061, 0.7607], ["O", 0.3212, 0.4376, 0.8872], ["O", 0.3376, 0.1624, 0.7483], ["O", 0.4084, 0.2145, 0.8768], ["O", 0.2649, 0.4754, 0.7228], ["O", 0.4948, 0.7018, 0.5598], ["Hf", 0.2859, 0.2865, 0.9326], ["Hf", 0.6226, 0.6738, 0.7015], ["Hf", 0.9296, 0.4555, 0.8092], ["Ti", 0.8119, 0.4098, 0.7188], ["O", 0.1557, 0.4231, 0.6502], ["O", 0.4683, 0.9559, 0.5112], ["O", 0.4721, 0.9644, 0.9164], ["Ti", 0.2177, 0.3775, 0.7777], ["O", 0.9756, 0.7718, 0.9424], ["Ti", 0.7481, 0.1778, 0.655], ["O", 0.085, 0.3811, 0.8113], ["Ti", 0.2733, 0.8684, 0.8377], ["O", 0.5779, 0.8264, 0.8261], ["O", 0.1407, 0.6224, 0.8833], ["O", 0.8857, 0.1921, 0.6307], ["Hf", 0.3338, 0.4705, 0.6603], ["O", 0.4187, 0.9205, 0.6125], ["O", 0.9394, 0.5149, 0.5023], ["O", 0.2057, 0.8791, 0.6457], ["O", 0.2633, 0.7857, 0.5575], ["O", 0.6187, 0.1206, 0.4767], ["Hf", 0.6025, 0.6568, 0.8091], ["Hf", 0.6733, 0.7021, 0.5683], ["Ti", 0.454, 0.1677, 0.702], ["O", 0.2197, 0.2071, 0.4962], ["O", 0.1394, 0.1601, 0.6507], ["O", 0.7076, 0.8867, 0.8926], ["O", 0.7427, 0.0162, 0.6636], ["O", 0.5233, 0.8194, 0.6766], ["Hf", 0.5361, 0.1192, 0.909], ["O", 0.9599, 0.8705, 0.6641], ["O", 0.1233, 0.8667, 0.8567], ["O", 0.3618, 0.7618, 0.876], ["O", 0.3091, 0.4097, 0.9756], ["O", 0.1825, 0.0374, 0.5652], ["Hf", 0.1866, 0.1349, 0.7136], ["O", 0.4396, 0.4357, 0.6099], ["O", 0.1413, 0.618, 0.9795], ["O", 0.9697, 0.6219, 0.6627], ["O", 0.8546, 0.3948, 0.8654], ["Hf", 0.0165, 0.7327, 0.8735], ["Ti", 0.4046, 0.8155, 0.5318], ["O", 0.2824, 0.7492, 0.8001], ["O", 0.5513, 0.1193, 0.6552], ["O", 0.7007, 0.5131, 0.7086], ["O", 0.8601, 0.6826, 0.5782], ["O", 0.6146, 0.6564, 0.8807], ["O", 0.5288, 0.5275, 0.4933], ["O", 0.617, 0.1035, 0.9807], ["O", 0.9342, 0.3852, 0.6787], ["O", 0.8786, 0.8739, 0.4741], ["Ti", 0.939, 0.5477, 0.5589], ["O", 0.6807, 0.8648, 0.5943], ["O", 0.3272, 0.5287, 0.5428], ["O", 0.371, 0.881, 0.9868], ["O", 0.7521, 0.5593, 0.8213], ["O", 0.3723, 0.3718, 0.4663], ["Ti", 0.2335, 0.6299, 0.5688], ["Ti", 0.4871, 0.4893, 0.5478], ["O", 0.8753, 0.1124, 0.723], ["O", 0.7675, 0.2916, 0.5045], ["O", 0.8022, 0.909, 0.9758], ["Hf", 0.5909, 0.9408, 0.639], ["O", 0.8925, 0.3956, 0.9731], ["O", 0.7495, 0.8028, 0.6893], ["O", 0.8523, 0.8318, 0.8244], ["O", 0.1388, 0.632, 0.4753], ["O", 0.5811, 0.2794, 0.8172], ["O", 0.6888, 0.6548, 0.6367], ["Hf", 0.8502, 0.9406, 0.7125], ["O", 0.0862, 0.5717, 0.5732], ["O", 0.468, 0.2512, 0.9516], ["O", 0.7889, 0.125, 0.8207], ["O", 0.3576, 0.7644, 0.4806], ["O", 0.2484, 0.5353, 0.797], ["O", 0.4257, 0.3103, 0.6751], ["O", 0.3337, 0.0067, 0.8199], ["Hf", 0.3175, 0.6446, 0.7466], ["O", 0.334, 0.073, 0.6793], ["O", 0.9308, 0.5137, 0.7466], ["Hf", 0.7416, 0.5351, 0.8873], ["O", 0.702, 0.1724, 0.9031], ["O", 0.1347, 0.6609, 0.7226], ["Hf", 0.5289, 0.818, 0.8914], ["O", 0.6666, 0.2585, 0.61], ["Hf", 0.0318, 0.2904, 0.6288], ["O", 0.7084, 0.7302, 0.5069], ["Hf", 0.8546, 0.7323, 0.642], ["O", 0.272, 0.1143, 0.9552], ["Hf", 0.0616, 0.5108, 0.698], ["Hf", 0.7121, 0.954, 0.828], ["O", 0.2979, 0.7979, 0.7117], ["Hf", 0.7419, 0.1621, 0.7585], ["O", 0.9507, 0.8125, 0.7444], ["Hf", 0.7723, 0.7767, 0.9365], ["O", 0.1348, 0.2925, 0.7359], ["O", 0.3483, 0.3146, 0.8058], ["O", 0.5004, 0.6577, 0.7554], ["O", 0.3767, 0.178, 0.5982], ["O", 0.5566, 0.1387, 0.7496], ["Hf", 0.4667, 0.3836, 0.8528], ["O", 0.425, 0.6118, 0.6834], ["O", 0.1088, 0.2914, 0.9452], ["O", 0.0658, 0.2605, 0.5686], ["O", 0.8784, 0.4176, 0.5845], ["O", 0.7317, 0.9731, 0.7632], ["O", 0.7465, 0.5844, 0.9539], ["Ti", 0.4894, 0.2752, 0.611], ["Hf", 0.1101, 0.8307, 0.7005], ["Hf", 0.2737, 0.0361, 0.618], ["O", 0.007, 0.0671, 0.4996], ["O", 0.1138, 0.9854, 0.7289], ["O", 0.4656, 0.5485, 0.8306], ["Hf", 0.4383, 0.1459, 0.805], ["O", 0.584, 0.7712, 0.9544], ["O", 0.7196, 0.2715, 0.7026], ["O", 0.2786, 0.6284, 0.6255], ["O", 0.8522, 0.6767, 0.8901], ["O", 0.6552, 0.5189, 0.563], ["Hf", 0.7221, 0.3561, 0.56], ["O", 0.6211, 0.4008, 0.8859], ["O", 0.814, 0.3332, 0.7766], ["Hf", 0.7304, 0.2679, 0.8541]]}, "structure_after_r2scan": {"lattice_angstrom": [[11.361, 0.0, 0.0], [0.0, 11.361, 0.0], [0.0, 0.0, 31.382]], "sites_fractional": [["Ge", 0.9732, 0.982, 0.4494], ["Ge", 0.2845, 0.2767, 0.4517], ["Ge", 0.0184, 0.5306, 0.452], ["Ge", 0.2255, 0.7312, 0.4491], ["Ge", 0.5114, 0.0146, 0.4576], ["Ge", 0.7204, 0.2279, 0.4562], ["Ge", 0.4842, 0.4885, 0.4503], ["Ge", 0.7721, 0.7745, 0.4484], ["Ge", 0.1275, 0.3788, 0.4112], ["Ge", 0.3796, 0.1254, 0.4087], ["Ge", 0.1208, 0.8772, 0.4069], ["Ge", 0.3698, 0.6248, 0.4066], ["Ge", 0.6264, 0.3753, 0.4089], ["Ge", 0.8663, 0.1285, 0.4089], ["Ge", 0.6196, 0.8786, 0.4094], ["Ge", 0.8782, 0.6305, 0.4056], ["Ge", 0.0002, 0.2513, 0.3645], ["Ge", 0.2515, 0.0016, 0.363], ["Ge", 0.0016, 0.7524, 0.3602], ["Ge", 0.2477, 0.4981, 0.3617], ["Ge", 0.5025, 0.2503, 0.3621], ["Ge", 0.7458, 0.0006, 0.3624], ["Ge", 0.5, 0.7503, 0.363], ["Ge", 0.7515, 0.4998, 0.3628], ["Ge", 0.125, 0.125, 0.3168], ["Ge", 0.375, 0.375, 0.3168], ["Ge", 0.125, 0.625, 0.3168], ["Ge", 0.375, 0.875, 0.3168], ["Ge", 0.625, 0.125, 0.3168], ["Ge", 0.875, 0.375, 0.3168], ["Ge", 0.625, 0.625, 0.3168], ["Ge", 0.875, 0.875, 0.3168], ["Ge", 0.0, 0.0, 0.2715], ["Ge", 0.25, 0.25, 0.2715], ["Ge", 0.0, 0.5, 0.2715], ["Ge", 0.25, 0.75, 0.2715], ["Ge", 0.5, 0.0, 0.2715], ["Ge", 0.75, 0.25, 0.2715], ["Ge", 0.5, 0.5, 0.2715], ["Ge", 0.75, 0.75, 0.2715], ["Ge", 0.125, 0.375, 0.2263], ["Ge", 0.375, 0.125, 0.2263], ["Ge", 0.125, 0.875, 0.2263], ["Ge", 0.375, 0.625, 0.2263], ["Ge", 0.625, 0.375, 0.2263], ["Ge", 0.875, 0.125, 0.2263], ["Ge", 0.625, 0.875, 0.2263], ["Ge", 0.875, 0.625, 0.2263], ["Ge", 0.0, 0.25, 0.181], ["Ge", 0.25, 0.0, 0.181], ["Ge", 0.0, 0.75, 0.181], ["Ge", 0.25, 0.5, 0.181], ["Ge", 0.5, 0.25, 0.181], ["Ge", 0.75, 0.0, 0.181], ["Ge", 0.5, 0.75, 0.181], ["Ge", 0.75, 0.5, 0.181], ["Ge", 0.125, 0.125, 0.1358], ["Ge", 0.375, 0.375, 0.1358], ["Ge", 0.125, 0.625, 0.1358], ["Ge", 0.375, 0.875, 0.1358], ["Ge", 0.625, 0.125, 0.1358], ["Ge", 0.875, 0.375, 0.1358], ["Ge", 0.625, 0.625, 0.1358], ["Ge", 0.875, 0.875, 0.1358], ["Ge", 0.0001, 0.0003, 0.0857], ["Ge", 0.2485, 0.2516, 0.091], ["Ge", 0.9954, 0.5043, 0.0921], ["Ge", 0.2504, 0.7536, 0.0873], ["Ge", 0.4974, 0.0019, 0.0945], ["Ge", 0.7565, 0.2488, 0.0876], ["Ge", 0.5036, 0.4979, 0.0877], ["Ge", 0.7527, 0.7476, 0.09], ["Ge", 0.1216, 0.3823, 0.0494], ["Ge", 0.3789, 0.1255, 0.0491], ["Ge", 0.1289, 0.8804, 0.0369], ["Ge", 0.3842, 0.6305, 0.0427], ["Ge", 0.6347, 0.3742, 0.0403], ["Ge", 0.8869, 0.1361, 0.037], ["Ge", 0.6238, 0.8818, 0.0516], ["Ge", 0.8853, 0.6308, 0.0426], ["Ge", 0.0063, 0.2911, 0.9921], ["Ge", 0.2809, 0.0004, 0.9973], ["Ge", 0.0323, 0.7228, 0.9911], ["Ge", 0.2366, 0.5131, 0.0059], ["Ge", 0.5238, 0.2171, 0.0022], ["Ge", 0.7325, 0.0097, 0.0054], ["Ge", 0.4914, 0.7848, 0.0015], ["Ge", 0.7847, 0.4849, 0.9978], ["Ti", 0.8439, 0.6934, 0.7816], ["Ti", 0.1408, 0.1127, 0.5285], ["Hf", 0.2748, 0.5686, 0.8521], ["O", 0.9589, 0.6073, 0.8147], ["Hf", 0.3164, 0.7547, 0.6396], ["O", 0.5519, 0.0317, 0.8432], ["O", 0.5236, 0.2783, 0.5506], ["O", 0.6929, 0.684, 0.7561], ["O", 0.3055, 0.4104, 0.884], ["O", 0.329, 0.0959, 0.7482], ["O", 0.3964, 0.1912, 0.876], ["O", 0.2427, 0.436, 0.7224], ["O", 0.4854, 0.7429, 0.5467], ["Hf", 0.2774, 0.2742, 0.933], ["Hf", 0.5845, 0.6305, 0.7003], ["Hf", 0.9083, 0.4331, 0.8044], ["Ti", 0.7761, 0.3772, 0.7183], ["O", 0.1304, 0.3881, 0.6495], ["O", 0.4601, 0.9651, 0.5075], ["O", 0.4654, 0.9416, 0.9173], ["Ti", 0.1997, 0.3462, 0.7747], ["O", 0.9614, 0.7493, 0.941], ["Ti", 0.7448, 0.133, 0.6554], ["O", 0.0604, 0.3584, 0.8051], ["Ti", 0.2521, 0.8372, 0.8357], ["O", 0.5617, 0.804, 0.8246], ["O", 0.1221, 0.5952, 0.8794], ["O", 0.87, 0.1599, 0.6238], ["Hf", 0.3171, 0.4255, 0.662], ["O", 0.3978, 0.9038, 0.6061], ["O", 0.9343, 0.4886, 0.4973], ["O", 0.1696, 0.8641, 0.6411], ["O", 0.2619, 0.7456, 0.5728], ["O", 0.6224, 0.1157, 0.4725], ["Hf", 0.578, 0.6356, 0.8063], ["Hf", 0.6387, 0.6591, 0.5458], ["Ti", 0.4415, 0.1196, 0.701], ["O", 0.2329, 0.2094, 0.498], ["O", 0.118, 0.1241, 0.6534], ["O", 0.695, 0.8601, 0.8904], ["O", 0.7345, 0.9743, 0.6465], ["O", 0.4827, 0.7591, 0.6624], ["Hf", 0.5226, 0.0986, 0.9093], ["O", 0.9222, 0.8244, 0.6603], ["O", 0.1021, 0.8411, 0.855], ["O", 0.3464, 0.7355, 0.8731], ["O", 0.3019, 0.4051, 0.973], ["O", 0.2235, 0.9902, 0.5525], ["Hf", 0.1754, 0.0818, 0.7149], ["O", 0.4201, 0.3931, 0.6073], ["O", 0.1377, 0.6109, 0.9783], ["O", 0.9422, 0.5918, 0.6515], ["O", 0.8348, 0.3759, 0.8612], ["Hf", 0.9977, 0.7057, 0.87], ["Ti", 0.3732, 0.8543, 0.5383], ["O", 0.2571, 0.7235, 0.7959], ["O", 0.5359, 0.0621, 0.6582], ["O", 0.6553, 0.4718, 0.7205], ["O", 0.819, 0.6271, 0.5702], ["O", 0.5915, 0.631, 0.8781], ["O", 0.5338, 0.5341, 0.5013], ["O", 0.6103, 0.0928, 0.9803], ["O", 0.9065, 0.3474, 0.6774], ["O", 0.8768, 0.8737, 0.4704], ["Ti", 0.9265, 0.513, 0.5543], ["O", 0.6716, 0.7875, 0.5935], ["O", 0.3197, 0.4979, 0.542], ["O", 0.3647, 0.8681, 0.9878], ["O", 0.7342, 0.5451, 0.8181], ["O", 0.3972, 0.3712, 0.4741], ["Ti", 0.2237, 0.5935, 0.5702], ["Ti", 0.466, 0.4256, 0.5454], ["O", 0.8317, 0.0755, 0.7091], ["O", 0.7555, 0.2822, 0.5074], ["O", 0.7904, 0.8984, 0.9725], ["Hf", 0.5769, 0.8856, 0.6347], ["O", 0.8889, 0.3855, 0.9744], ["O", 0.6884, 0.7889, 0.6809], ["O", 0.8362, 0.8062, 0.8214], ["O", 0.1263, 0.6287, 0.4742], ["O", 0.5647, 0.25, 0.8142], ["O", 0.6799, 0.5882, 0.6479], ["Hf", 0.811, 0.897, 0.7055], ["O", 0.0693, 0.5534, 0.5694], ["O", 0.4594, 0.2386, 0.9512], ["O", 0.7712, 0.098, 0.8179], ["O", 0.2967, 0.7992, 0.4915], ["O", 0.2322, 0.5068, 0.7953], ["O", 0.411, 0.2657, 0.6742], ["O", 0.3182, 0.9758, 0.8236], ["Hf", 0.2912, 0.6127, 0.7428], ["O", 0.3162, 0.0325, 0.6761], ["O", 0.8974, 0.4895, 0.7418], ["Hf", 0.7224, 0.5154, 0.8846], ["O", 0.6877, 0.151, 0.9003], ["O", 0.1014, 0.6232, 0.7201], ["Hf", 0.5137, 0.7951, 0.8902], ["O", 0.6483, 0.2245, 0.614], ["Hf", 0.0156, 0.2559, 0.6274], ["O", 0.7107, 0.7104, 0.4938], ["Hf", 0.8045, 0.6942, 0.6322], ["O", 0.2693, 0.0978, 0.9542], ["Hf", 0.0202, 0.4881, 0.6903], ["Hf", 0.6981, 0.9284, 0.8272], ["O", 0.263, 0.7502, 0.7007], ["Hf", 0.7191, 0.1307, 0.7555], ["O", 0.9158, 0.7769, 0.7388], ["Hf", 0.7623, 0.7582, 0.9363], ["O", 0.1333, 0.2343, 0.7396], ["O", 0.3317, 0.2789, 0.8015], ["O", 0.4674, 0.6468, 0.7554], ["O", 0.3551, 0.1507, 0.599], ["O", 0.541, 0.103, 0.7504], ["Hf", 0.4509, 0.3552, 0.8485], ["O", 0.4157, 0.5481, 0.6875], ["O", 0.1028, 0.2747, 0.9485], ["O", 0.0868, 0.1971, 0.5731], ["O", 0.88, 0.3765, 0.5815], ["O", 0.7159, 0.9445, 0.7611], ["O", 0.7342, 0.5628, 0.9516], ["Ti", 0.4736, 0.2371, 0.613], ["Hf", 0.0745, 0.7907, 0.6958], ["Hf", 0.2401, 0.0203, 0.6167], ["O", 0.0259, 0.0527, 0.4954], ["O", 0.0893, 0.9378, 0.7278], ["O", 0.4477, 0.5205, 0.8274], ["Hf", 0.4221, 0.1116, 0.805], ["O", 0.5742, 0.7504, 0.9536], ["O", 0.6918, 0.2388, 0.7012], ["O", 0.2635, 0.5806, 0.6271], ["O", 0.8331, 0.6567, 0.888], ["O", 0.6243, 0.477, 0.5667], ["Hf", 0.7118, 0.3224, 0.5656], ["O", 0.6045, 0.3778, 0.881], ["O", 0.794, 0.3017, 0.7739], ["Hf", 0.7144, 0.2444, 0.8508]]}, "definitions": "The barrier for holes is the channel's valence edge less the insulator's, and that for electrons is the insulator's conduction edge less the channel's. By our own rule, the glass's valence edge passes over one filled level for every 20 anions, which in oxides usually puts it 0.2 to 0.7 eV under the highest, and with nitrogen can put it further. Its conduction edge passes over up to as many empty levels that are spread over fewer than ten atoms.", "run_times": ["r²SCAN and HSE06 on the channel's crystal in our DFT code (8 atoms): 44 s on 16 vCPUs (Intel Xeon).", "melt, quench and vibrations of the glass with PET-MAD, 6 runs (99 atoms): 1,071 to 1,687 s each on 4 vCPUs (AMD EPYC, Intel Xeon).", "r²SCAN relaxation of the glass in our DFT code, 6 runs (99 atoms): 210 to 593 s each on 16 vCPUs (AMD EPYC).", "levels of the glass in our DFT code, once with HSE06 and twice with dielectric-dependent PBE0, 6 runs (99 atoms): 359 to 707 s each on 16 vCPUs (AMD EPYC, Intel Xeon).", "melt and quench of the insulator on the channel with PET-MAD, 10 runs (224 atoms): 594 to 1,054 s each on 16 vCPUs (AMD EPYC, Intel Xeon).", "r²SCAN relaxation of the stack in our DFT code, 10 runs (224 atoms): 370 to 899 s each on 16 vCPUs (AMD EPYC, Intel Xeon)."]}